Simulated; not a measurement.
{"material": "amorphous SiO₂/largely crystalline HfO₂ with an oxide layer of 50% Pa and 50% Ti, at 3.6×10¹⁴ cations/cm²", "family": "thinner and thicker dipole layers between amorphous silica and largely crystalline hafnia", "design": {"dopant": "Pa", "codopant": "Ti", "share": 50, "cations": 4}, "added_cations_1e14_per_cm2": {"Pa": 1.81, "Ti": 1.81}, "method": "Learned potentials made this structure. NEP89 quenched the two films, and PET-MAD relaxed them, and then, with every mass set to 25 u, melted the middle of the stack at 5000 K, held it at 3200 K for 4.5 ps, cooled it to 1400 K in 9 ps and then to 100 K, and relaxed it. r²SCAN at 500 eV (PAW, Γ point, dipole correction) then relaxed it for up to 12 steps, towards 0.12 eV/Å. Atoms tagged 0 stayed where the potentials put them, and those tagged 2 moved as one body. The undoped stacks' and crystalline oxides' values were calculated beforehand in the DFT code, with the same PAW files. A threshold shift is the vacuum step of a blank, which is the same stack with a layer of HfO₂, less this stack's. The blank's layer has as many cations as this one. What HSE06 adds to the blank is taken from a blank with eight. No cell was tested for whether bonds still join the silica to the hafnia.", "check_against_measurements": "At this dose the method failed its check. With La, Al and Y, mean shifts from the blank were 0.165 V off, where predicting no shift gives 0.166, though the three came out in the measured order. From the stack with no layer, which wasn't the check's zero, they were 0.05 V off. The measured values were interpolated or scaled from other doses, and the other elements and quantities are unchecked at this one. No measured shift was compared for Pa. Measured with Ti alone, in other stacks: about +0.25 V for 1 nm of its oxide (Maeng et al., Applied Physics Letters 96, 082905, 2010).", "limits": "There is no silicon channel, gate metal or fixed charge, and the layer was put at the interface by hand. The potentials have no explicit long-range electrostatics. PET-MAD's energies favour large dipoles more than r²SCAN's do, so it probably exaggerates differences between layers. The slab's free faces can set its gap. The melt's height is fixed by an assumed volume for each oxide, which the added thickness mostly repeats.", "note": "This is one small glass. Its step scatters from glass to glass by 0.6 to 1.2 V, depending on the layer, so only the mean of many is a prediction. A state's shares are as the DFT code divides it among the atoms, and another division would give other shares.", "zero_of_the_shifts": "The blank only adds HfO₂ to HfO₂, which should shift nothing, yet its vacuum step lies 0.21 ± 0.05 V from that of the stack with no layer, for an unknown cause. So the zero of these shifts is unsure by about that much, and those from the blank were mostly more negative than the measured ones. This layer's mean shift is negative from the blank and positive from the stack with no layer, so the calculation doesn't show which way it moves a threshold.", "threshold_shift_of_all_cells_V": {"mean": -0.113, "standard_error": 0.058, "cells": 128, "mean_from_the_stack_with_no_layer": 0.1}, "r2SCAN": {"vacuum_step_hafnia_less_silica_eV": -0.114, "slab_gap_eV": 2.373, "highest_filled_state_shares": {"O": 0.95, "Si": 0.0, "Hf": 0.05, "Pa": 0.0, "Ti": 0.0}, "lowest_empty_state_shares": {"O": 0.1, "Si": 0.0, "Hf": 0.0, "Pa": 0.88, "Ti": 0.02}, "threshold_shift_V": -1.289, "largest_force_left_eV_per_angstrom": 0.057, "dopants": {"Pa": {"effective_coordination_number": 5.3, "oxygen_bond_angstrom": 2.17, "share_of_its_oxygens_on_Si": 0.17, "share_of_its_oxygens_on_Hf": 0.92}, "Ti": {"effective_coordination_number": 4.43, "oxygen_bond_angstrom": 1.857, "share_of_its_oxygens_on_Si": 0.33, "share_of_its_oxygens_on_Hf": 0.56}}, "Si_O_Si_bridges": 44, "oxygens_on_one_Si": 8, "O_O_bonds": 0}, "structure_from_the_learned_potentials": {"cell_angstrom": [10.5, 10.5, 28.0], "elements": "O O O Si O Si Si Si Si O O O Si O O Si O O Si O Si O O Si O Si O Si O Si O O O O O Si O O Si O Si O O O O O O Si O O O O O O O Si O Si Si Si Si O Si O O O O O Si O O O O Hf O Hf Hf O O O O O O O O O Hf Hf O O O Hf O Hf O O O O Hf O Hf O O O Hf O Hf Hf O O O O Hf Hf Hf O Hf Hf O Hf O O O Hf Hf Hf O O O Hf O Hf O O O O O O O O Hf O O O O O O O O Pa O O Ti Ti Pa O O", "tags": "1010011110010111110000110000100011111101010100100001000111101011010101002212212212222111212111222221221121112122122111121111221212211121211112221111111111111", "positions_angstrom": [[3.291, 5.48, 9.529], [8.64, 5.703, 7.562], [2.438, 9.915, 9.17], [5.654, 4.928, 6.752], [6.681, 10.021, 8.862], [5.938, 0.922, 9.171], [0.595, 4.079, 12.06], [4.033, 6.386, 10.607], [1.812, 4.926, 9.233], [6.353, 4.644, 8.199], [8.553, 8.902, 7.444], [2.351, 7.715, 13.588], [1.719, 0.686, 8.543], [7.865, 0.666, 12.474], [7.455, 6.022, 11.887], [10.361, 9.25, 10.835], [4.674, 0.552, 10.158], [0.741, 10.394, 11.573], [2.967, 1.622, 5.974], [2.766, 3.223, 5.663], [8.082, 9.222, 8.941], [2.188, 3.916, 8.032], [7.826, 7.78, 9.699], [1.328, 1.372, 11.331], [8.873, 7.211, 5.415], [7.969, 4.474, 8.409], [9.904, 9.843, 5.403], [2.728, 4.519, 6.617], [9.622, 4.705, 12.274], [0.227, 0.651, 5.944], [0.451, 7.987, 6.784], [4.494, 1.259, 5.481], [7.398, 3.333, 12.21], [9.272, 9.927, 9.803], [8.358, 4.461, 9.961], [2.335, 8.345, 9.397], [1.272, 1.666, 9.738], [6.679, 8.444, 11.97], [8.563, 2.838, 6.021], [2.856, 1.52, 11.817], [8.208, 5.837, 5.991], [6.913, 1.796, 10.158], [2.876, 1.287, 7.568], [3.885, 9.585, 17.86], [8.455, 3.114, 7.635], [5.592, 3.574, 5.887], [1.779, 1.754, 14.922], [9.53, 8.482, 6.23], [0.432, 0.506, 7.56], [6.58, 5.996, 5.944], [1.726, 0.815, 5.282], [0.813, 8.214, 10.03], [4.114, 5.325, 6.878], [0.811, 6.047, 8.571], [7.326, 1.817, 5.606], [6.892, 7.242, 10.896], [3.986, 9.853, 12.644], [4.237, 0.692, 11.75], [3.553, 8.8, 13.821], [1.43, 6.865, 7.319], [6.948, 1.816, 11.793], [1.761, 5.754, 6.168], [8.193, 4.594, 11.558], [1.153, 4.424, 10.595], [8.563, 4.352, 5.335], [5.578, 6.632, 10.227], [5.712, 1.647, 7.719], [3.352, 7.864, 10.541], [5.797, 2.002, 6.148], [9.5, 8.586, 12.034], [2.737, 7.598, 7.949], [9.898, 2.016, 5.64], [8.249, 3.088, 20.905], [9.723, 10.087, 22.289], [7.962, 8.551, 14.398], [9.725, 3.087, 22.289], [1.886, 8.336, 21.186], [9.605, 8.393, 18.8], [0.519, 4.835, 22.657], [2.999, 6.586, 20.902], [10.112, 3.61, 16.492], [5.72, 6.588, 20.708], [8.578, 1.338, 22.718], [3.327, 4.837, 22.716], [8.247, 6.59, 20.906], [2.708, 4.879, 15.441], [3.115, 5.172, 17.524], [2.545, 8.289, 17.121], [0.518, 8.337, 22.66], [9.162, 10.14, 17.08], [5.719, 10.087, 20.708], [5.547, 10.19, 18.636], [3.904, 6.891, 16.992], [0.092, 6.585, 18.617], [0.472, 3.086, 20.701], [5.767, 1.336, 22.665], [3.001, 3.087, 20.901], [8.578, 8.339, 22.718], [4.473, 3.086, 22.292], [1.415, 10.126, 16.938], [7.136, 1.338, 21.193], [3.326, 1.338, 22.715], [4.54, 1.533, 18.082], [5.165, 5.025, 14.207], [7.138, 4.838, 21.192], [7.525, 4.872, 15.303], [8.396, 4.609, 17.256], [0.215, 10.199, 18.557], [0.47, 10.086, 20.702], [7.096, 4.506, 18.786], [0.47, 6.587, 20.703], [8.579, 4.84, 22.717], [8.019, 8.448, 17.449], [7.134, 8.338, 21.195], [1.888, 4.835, 21.186], [6.56, 7.4, 16.353], [3.251, 5.92, 13.802], [1.217, 3.554, 15.294], [4.175, 4.601, 19.098], [4.47, 10.086, 22.292], [1.633, 8.365, 18.976], [1.556, 1.315, 19.06], [1.633, 4.918, 19.029], [5.494, 3.306, 18.644], [1.887, 1.337, 21.186], [9.723, 6.587, 22.289], [6.742, 10.24, 17.024], [5.768, 4.836, 22.662], [4.657, 1.819, 15.227], [4.471, 6.586, 22.292], [5.722, 3.086, 20.708], [5.84, 3.414, 15.282], [9.699, 4.7, 18.799], [7.327, 2.641, 16.629], [3.325, 8.337, 22.714], [6.846, 8.577, 19.026], [0.518, 1.338, 22.657], [2.109, 3.141, 17.14], [3.317, 9.477, 15.263], [6.927, 1.331, 19.052], [0.546, 3.107, 18.564], [2.998, 10.087, 20.902], [8.247, 10.088, 20.905], [5.766, 8.337, 22.667], [4.734, 7.63, 13.95], [8.92, 6.556, 17.193], [5.444, 1.594, 12.382], [4.941, 4.122, 16.786], [0.431, 2.461, 12.119], [3.121, 1.013, 16.448], [1.325, 6.591, 17.053], [9.57, 1.61, 18.458], [8.054, 9.339, 12.828], [7.994, 1.124, 17.506], [6.641, 6.7, 14.546], [1.475, 4.566, 13.327], [3.848, 5.62, 11.979]]}, "structure_after_r2SCAN": {"cell_angstrom": [10.5, 10.5, 28.0], "elements": "O O O Si O Si Si Si Si O O O Si O O Si O O Si O Si O O Si O Si O Si O Si O O O O O Si O O Si O Si O O O O O O Si O O O O O O O Si O Si Si Si Si O Si O O O O O Si O O O O Hf O Hf Hf O O O O O O O O O Hf Hf O O O Hf O Hf O O O O Hf O Hf O O O Hf O Hf Hf O O O O Hf Hf Hf O Hf Hf O Hf O O O Hf Hf Hf O O O Hf O Hf O O O O O O O O Hf O O O O O O O O Pa O O Ti Ti Pa O O", "tags": "1010011110010111110000110000100011111101010100100001000111101011010101002212212212222111212111222221221121112122122111121111221212211121211112221111111111111", "positions_angstrom": [[3.33, 5.498, 9.524], [8.64, 5.703, 7.562], [2.456, 9.93, 9.166], [5.654, 4.928, 6.752], [6.681, 10.021, 8.862], [5.96, 0.941, 9.166], [0.676, 4.154, 12.109], [4.059, 6.421, 10.605], [1.844, 4.943, 9.24], [6.353, 4.644, 8.199], [8.553, 8.902, 7.444], [2.407, 7.946, 13.559], [1.719, 0.686, 8.543], [7.92, 0.801, 12.375], [7.533, 6.088, 11.881], [10.384, 9.285, 10.821], [4.697, 0.586, 10.146], [0.75, 10.453, 11.544], [2.967, 1.622, 5.974], [2.766, 3.223, 5.663], [8.082, 9.222, 8.941], [2.188, 3.916, 8.032], [7.839, 7.799, 9.714], [1.341, 1.436, 11.316], [8.873, 7.211, 5.415], [7.969, 4.474, 8.409], [9.904, 9.843, 5.403], [2.728, 4.519, 6.617], [9.692, 4.778, 12.257], [0.227, 0.651, 5.944], [0.451, 7.987, 6.784], [4.494, 1.259, 5.481], [7.436, 3.433, 12.184], [9.271, 9.945, 9.796], [8.397, 4.5, 9.947], [2.345, 8.362, 9.389], [1.262, 1.692, 9.714], [6.724, 8.476, 12.031], [8.563, 2.838, 6.021], [2.875, 1.599, 11.77], [8.208, 5.837, 5.991], [6.923, 1.872, 10.106], [2.876, 1.287, 7.568], [4.109, 10.127, 17.796], [8.455, 3.114, 7.635], [5.592, 3.574, 5.887], [1.968, 2.176, 15.069], [9.53, 8.482, 6.23], [0.432, 0.506, 7.56], [6.58, 5.996, 5.944], [1.726, 0.815, 5.282], [0.823, 8.242, 10.01], [4.114, 5.325, 6.878], [0.811, 6.047, 8.571], [7.326, 1.817, 5.606], [6.92, 7.289, 10.932], [4.057, 9.987, 12.642], [4.271, 0.803, 11.725], [3.556, 9.052, 13.888], [1.43, 6.865, 7.319], [6.965, 1.937, 11.74], [1.761, 5.754, 6.168], [8.264, 4.673, 11.546], [1.23, 4.466, 10.63], [8.563, 4.352, 5.335], [5.607, 6.681, 10.253], [5.712, 1.647, 7.719], [3.369, 7.891, 10.523], [5.797, 2.002, 6.148], [9.55, 8.61, 12.024], [2.737, 7.598, 7.949], [9.898, 2.016, 5.64], [8.448, 3.598, 21.006], [9.922, 10.597, 22.391], [8.043, 8.916, 14.367], [9.924, 3.597, 22.391], [2.084, 8.847, 21.288], [9.782, 8.881, 18.917], [0.718, 5.345, 22.758], [3.198, 7.097, 21.003], [10.241, 4.072, 16.579], [5.918, 7.099, 20.809], [8.776, 1.848, 22.819], [3.525, 5.347, 22.817], [8.446, 7.1, 21.007], [2.784, 5.348, 15.505], [3.28, 5.634, 17.621], [2.724, 8.74, 17.203], [0.717, 8.848, 22.762], [9.358, 10.619, 17.196], [5.917, 10.597, 20.81], [5.732, 10.699, 18.735], [4.1, 7.356, 17.205], [0.271, 7.073, 18.729], [0.671, 3.596, 20.803], [5.966, 1.847, 22.766], [3.2, 3.597, 21.003], [8.777, 8.849, 22.82], [4.671, 3.596, 22.393], [1.601, 10.606, 17.061], [7.335, 1.848, 21.295], [3.524, 1.848, 22.816], [4.708, 2.021, 18.236], [5.299, 5.38, 14.275], [7.336, 5.348, 21.293], [7.62, 5.356, 15.419], [8.574, 5.118, 17.36], [0.402, 10.675, 18.677], [0.668, 10.596, 20.804], [7.255, 5.003, 18.85], [0.669, 7.098, 20.804], [8.778, 5.35, 22.818], [8.199, 8.933, 17.565], [7.333, 8.848, 21.296], [2.087, 5.345, 21.288], [6.763, 7.877, 16.41], [3.367, 6.19, 13.81], [1.341, 3.957, 15.404], [4.341, 5.094, 19.194], [4.668, 10.597, 22.394], [1.832, 8.874, 19.071], [1.753, 1.807, 19.15], [1.805, 5.407, 19.118], [5.657, 3.799, 18.766], [2.086, 1.848, 21.287], [9.922, 7.098, 22.391], [6.941, 10.737, 17.133], [5.966, 5.346, 22.763], [4.829, 2.204, 15.346], [4.669, 7.096, 22.393], [5.921, 3.596, 20.809], [5.983, 3.796, 15.412], [9.87, 5.185, 18.896], [7.495, 3.115, 16.716], [3.524, 8.847, 22.815], [7.02, 9.075, 19.12], [0.717, 1.848, 22.759], [2.262, 3.584, 17.232], [3.293, 9.8, 15.281], [7.126, 1.825, 19.145], [0.723, 3.59, 18.684], [3.196, 10.597, 21.004], [8.446, 10.598, 21.007], [5.965, 8.847, 22.768], [4.747, 7.896, 14.113], [9.114, 7.05, 17.299], [5.465, 1.728, 12.326], [5.037, 4.523, 16.872], [0.495, 2.535, 12.143], [3.269, 1.464, 16.618], [1.494, 7.086, 17.148], [9.76, 2.092, 18.576], [8.125, 9.494, 12.738], [8.196, 1.613, 17.61], [6.714, 7.091, 14.645], [1.534, 4.714, 13.362], [3.878, 5.699, 11.998]]}, "run_times": ["melt and quench of 2 cells with the learned potential PET-MAD, 64 runs (157 atoms): 2,881 to 5,072 s each on 4 vCPUs (AMD EPYC, Intel Xeon).", "r²SCAN relaxation, 128 runs (157 atoms): 194 to 1,286 s each on 16 vCPUs (AMD EPYC, Intel Xeon).", "HSE06 single point, 4 runs (157 atoms): 409 to 692 s each on 16 vCPUs (AMD EPYC)."]}